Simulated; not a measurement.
{"formula": "C11H13Br2N3Ni", "space_group": "P-1", "property": "refractive index and optical absorption", "method": {"name": "r²SCAN+rVV10 by independent particles, moved to HSE06's gap, without excitons, local fields, phonons or spin–orbit coupling", "program": "dft", "known_error": "We have no test on magnets, and in our tests on 54 other crystals with direct gaps over 1.2 eV, it missed the refractive index measured below the gap by 3% on average."}, "notes": ["In a magnet one shift for all transitions is crude, and those within an ion's own shell, which colour many such crystals, are missing.", "The onsets share the error of HSE06's gap. In our tests on 44 magnetic insulators of 3d metals, HSE06 missed the measured gap, mostly an edge of absorption, by 0.7 eV on average, and was usually too wide.", "The remaining notes are on the crystal's structure and ground state.", "Without a U, the gap in r²SCAN+rVV10 of a compound with moments on an open d shell can be several times too narrow.", "r²SCAN+rVV10 can choose the wrong magnetic order, or give one to a crystal that really has none."], "caution": "Some of these results are doubtful; see the notes after them.", "structure": {"cell": {"a": 7.368, "b": 8.63, "c": 10.758, "alpha": 72.03, "beta": 73.13, "gamma": 84.02}, "sites": [["N", "2i", 0.0365, 0.4289, 0.2003], ["N", "2i", 0.0657, 0.2675, 0.2097], ["N", "2i", 0.3304, 0.7301, 0.6565], ["H", "2i", 0.0408, 0.7624, 0.046], ["H", "2i", 0.0714, 0.5684, 0.5992], ["H", "2i", 0.1038, 0.3859, 0.724], ["H", "2i", 0.1786, 0.0181, 0.1015], ["H", "2i", 0.2046, 0.7365, 0.1416], ["H", "2i", 0.1968, 0.2685, 0.411], ["H", "2i", 0.2846, 0.7487, 0.9669], ["H", "2i", 0.2433, 0.5698, 0.3668], ["H", "2i", 0.3682, 0.1266, 0.9703], ["H", "2i", 0.3977, 0.4486, 0.9396], ["H", "2i", 0.3899, 0.0462, 0.1382], ["H", "2i", 0.4289, 0.3332, 0.6874], ["H", "2i", 0.4801, 0.0892, 0.3845], ["Ni", "2i", 0.1109, 0.8963, 0.648], ["C", "2i", 0.1073, 0.5184, 0.6963], ["C", "2i", 0.1653, 0.5221, 0.0929], ["C", "2i", 0.1738, 0.7013, 0.0604], ["C", "2i", 0.2141, 0.2589, 0.1044], ["C", "2i", 0.2799, 0.4159, 0.0293], ["C", "2i", 0.2917, 0.1034, 0.0773], ["C", "2i", 0.3046, 0.5714, 0.6764], ["C", "2i", 0.3358, 0.32, 0.3832], ["C", "2i", 0.362, 0.4842, 0.3601], ["C", "2i", 0.4553, 0.4605, 0.6705], ["C", "2i", 0.4933, 0.2175, 0.3716], ["Br", "2i", 0.1467, 0.8838, 0.4128], ["Br", "2i", 0.22, 0.0589, 0.7577]], "relaxed_in": "r²SCAN+rVV10", "starting_structure": "a measured one from the Crystallography Open Database"}, "values": {"refractive_index_at_long_wavelengths": 1.76, "electronic_permittivity": 3.1, "refractive_index_at_589_nm": 1.79, "refractive_index_at_589_nm_by_polarisation": {"at 16° from c": 1.7, "at 28° from a": 1.81, "at 19° from b": 1.86}, "birefringence_at_long_wavelengths": 0.157, "birefringence_at_589_nm": 0.165, "abbe_number": 32, "onset_of_direct_absorption_at_1_per_μm_eV": 4.3, "onset_above_band_gap_eV": 0.57, "onset_of_direct_absorption_at_10_per_μm_eV": 4.44, "direct_absorption_at_589_nm_per_μm": 0, "efficiency_of_an_ideal_solar_cell_0.5_μm_thick_by_direct_absorption_percent": 0.2}, "ground_state": {"method": "r²SCAN+rVV10", "program": "dft", "energy_above_hull_meV_per_atom": 192, "magnetic_order": "antiferromagnetic"}, "notes_on_the_results": {"notes": ["Every transition is moved up by 1.75 eV, which makes the least direct gap 3.73 eV, as in HSE06. That is also its band gap, to within 0.02 eV.", "The transition across r²SCAN+rVV10's least direct gap is forbidden or nearly so: its Kane energy 2|p|²/m is under 0.01 eV. The first transition at that point whose mean Kane energy is 1 eV or more lies 2.54 eV higher.", "Direct absorption that is under 1 per μm, but can still matter in a thick piece, begins at the least direct gap of 3.73 eV.", "Some polarisation reaches 1 per μm at 3.73 eV, but from 3.91 to 4.13 eV none does, and only at 4.81 eV do they all. The first polarisation lies at 42° from a and the last at 41° from a, 52° apart. In between, the strongest absorption falls back to 0.00 per μm, at 4.02 eV.", "Up to 11 eV, the mean ε₂, smoothed by 0.1 eV, has peaks of 0.58 at 4.5 eV, 3.0 at 6.6 eV, 4.3 at 7.1 eV and 2.2 at 8.2 eV.", "A weaker band lies below the main absorption, and the onset at 1 per μm may be either's."]}, "run_times": {"this_property": ["HSE06 single point with band energies (120 atoms, 4 k-points, bands at 6 k-points, spin-polarised): 2.5 min on 32 vCPUs (Intel Xeon).", "r²SCAN+rVV10 single point with independent-particle optics (120 atoms, 48 k-points, 523 bands, k·p interpolation between the k-points, spin-polarised): 6.3 min on 16 vCPUs (AMD EPYC).", "r²SCAN+rVV10 single point with independent-particle optics (120 atoms, 48 k-points, 1 k-point for the optics, 176 empty bands, spin-polarised): 9.9 min on 16 vCPUs (AMD EPYC).", "Together these used 5.6 vCPU-hours."]}}